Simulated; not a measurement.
{"material": "amorphous SiO₂/largely crystalline HfO₂ with an oxide layer of 50% Ba and 50% Y, at 3.6×10¹⁴ cations/cm²", "family": "thinner and thicker dipole layers between amorphous silica and largely crystalline hafnia", "design": {"dopant": "Y", "codopant": "Ba", "share": 50, "cations": 4}, "added_cations_1e14_per_cm2": {"Ba": 1.81, "Y": 1.81}, "method": "Learned potentials made this structure. NEP89 quenched the two films, and PET-MAD relaxed them, and then, with every mass set to 25 u, melted the middle of the stack at 5000 K, held it at 3200 K for 4.5 ps, cooled it to 1400 K in 9 ps and then to 100 K, and relaxed it. r²SCAN at 500 eV (PAW, Γ point, dipole correction) then relaxed it for up to 12 steps, towards 0.12 eV/Å. Atoms tagged 0 stayed where the potentials put them, and those tagged 2 moved as one body. The undoped stacks' and crystalline oxides' values were calculated beforehand in the DFT code, with the same PAW files. A threshold shift is the vacuum step of a blank, which is the same stack with a layer of HfO₂, less this stack's. The blank's layer has as many cations as this one. What HSE06 adds to the blank is taken from a blank with eight. No cell was tested for whether bonds still join the silica to the hafnia.", "check_against_measurements": "At this dose the method failed its check. With La, Al and Y, mean shifts from the blank were 0.165 V off, where predicting no shift gives 0.166, though the three came out in the measured order. From the stack with no layer, which wasn't the check's zero, they were 0.05 V off. The measured values were interpolated or scaled from other doses, and the other elements and quantities are unchecked at this one. No measured shift was compared for Ba. Measured with Y alone, in other stacks: −0.14 V for 0.1 nm of its oxide, and −0.22 V for 0.7 nm (Zheng et al., IEEE Transactions on Electron Devices, 2022).", "limits": "There is no silicon channel, gate metal or fixed charge, and the layer was put at the interface by hand. The potentials have no explicit long-range electrostatics. PET-MAD's energies favour large dipoles more than r²SCAN's do, so it probably exaggerates differences between layers. The slab's free faces can set its gap. The melt's height is fixed by an assumed volume for each oxide, which the added thickness mostly repeats.", "note": "This is one small glass. Its step scatters from glass to glass by 0.6 to 1.2 V, depending on the layer, so only the mean of many is a prediction. A state's shares are as the DFT code divides it among the atoms, and another division would give other shares.", "zero_of_the_shifts": "The blank only adds HfO₂ to HfO₂, which should shift nothing, yet its vacuum step lies 0.21 ± 0.05 V from that of the stack with no layer, for an unknown cause. So the zero of these shifts is unsure by about that much, and those from the blank were mostly more negative than the measured ones.", "threshold_shift_of_all_cells_V": {"mean": -0.535, "standard_error": 0.074, "cells": 128, "mean_from_the_stack_with_no_layer": -0.322}, "r2SCAN": {"vacuum_step_hafnia_less_silica_eV": -1.321, "slab_gap_eV": 3.856, "highest_filled_state_shares": {"O": 0.95, "Si": 0.04, "Hf": 0.0, "Y": 0.0, "Ba": 0.01}, "lowest_empty_state_shares": {"O": 0.43, "Si": 0.0, "Hf": 0.56, "Y": 0.0, "Ba": 0.0}, "threshold_shift_V": 0.56, "largest_force_left_eV_per_angstrom": 0.038, "dopants": {"Ba": {"effective_coordination_number": 3.85, "oxygen_bond_angstrom": 2.592, "share_of_its_oxygens_on_Si": 0.5, "share_of_its_oxygens_on_Hf": 0.5}, "Y": {"effective_coordination_number": 5.16, "oxygen_bond_angstrom": 2.263, "share_of_its_oxygens_on_Si": 0.64, "share_of_its_oxygens_on_Hf": 0.45}}, "Si_O_Si_bridges": 44, "oxygens_on_one_Si": 8, "O_O_bonds": 0}, "structure_from_the_learned_potentials": {"cell_angstrom": [10.5, 10.5, 28.0], "elements": "O Si O O O Si Si Si Si O O Si O O Si O O Si O O O Si O O O O O Si Si Si O O O O O Si O Si O Si O O O Si Si O O O Si Si O O Si O Si O O O O O O Si O O Si O O O O O O Si Hf O O Hf O Hf O Hf O O Hf O Hf O O O O O Hf Hf Hf O O Hf O O O Hf O Hf O Hf O O O O Hf Hf Hf Hf O Hf O O O Hf O O O O O Hf O Hf O O O O Hf O O O O Hf O O O O O Hf O O Y Ba O O Y O O O Ba", "tags": "000101101000011110101101111000110100010111000001100111101000011001010111222211211122221111112221221122221111221112222112212122111112211121222211111111111", "positions_angstrom": [[9.705, 2.914, 5.306], [5.353, 4.503, 6.717], [2.316, 9.972, 5.83], [6.133, 3.882, 10.671], [0.91, 6.389, 7.646], [0.072, 6.675, 11.073], [5.164, 0.135, 11.758], [0.956, 6.766, 6.047], [10.429, 9.026, 12.993], [6.154, 0.969, 7.912], [7.594, 1.298, 5.744], [10.492, 2.656, 8.456], [0.578, 3.699, 7.361], [7.688, 8.986, 9.968], [4.96, 2.766, 10.896], [1.27, 7.065, 10.06], [2.113, 10.033, 10.228], [9.18, 1.547, 6.082], [5.243, 10.156, 10.195], [6.654, 5.392, 6.337], [1.144, 3.2, 11.535], [2.525, 9.64, 11.771], [1.204, 1.643, 8.834], [1.175, 9.993, 12.669], [5.461, 8.817, 15.021], [5.606, 1.719, 11.964], [9.968, 5.222, 11.591], [7.882, 5.614, 7.343], [3.874, 9.891, 6.367], [2.011, 6.292, 8.832], [0.149, 7.536, 12.425], [6.594, 6.381, 10.045], [5.508, 2.968, 6.2], [2.134, 5.508, 12.2], [10.183, 0.298, 5.733], [0.75, 9.684, 6.296], [4.953, 0.424, 5.664], [7.826, 7.421, 9.589], [9.308, 1.839, 7.681], [2.323, 4.342, 11.17], [10.03, 10.367, 10.002], [3.706, 3.552, 11.509], [0.666, 5.363, 5.224], [6.073, 1.426, 6.346], [3.725, 6.947, 6.529], [9.153, 5.271, 6.498], [5.13, 4.514, 8.338], [2.271, 4.823, 9.573], [10.062, 3.598, 11.347], [10.303, 4.247, 6.039], [4.221, 5.457, 6.072], [9.801, 3.276, 9.784], [0.95, 0.07, 9.267], [9.075, 9.628, 12.299], [6.337, 4.863, 9.42], [3.804, 10.355, 7.931], [7.86, 0.931, 11.065], [2.442, 7.147, 5.593], [4.506, 8.368, 6.292], [0.769, 9.697, 7.929], [0.193, 8.203, 5.83], [6.667, 8.769, 13.927], [6.186, 9.763, 12.663], [7.91, 7.113, 7.993], [4.909, 0.551, 8.881], [3.165, 8.236, 12.017], [7.689, 4.542, 8.564], [4.466, 1.979, 9.567], [3.37, 6.848, 8.126], [3.627, 0.261, 12.226], [9.229, 7.074, 10.255], [8.625, 10.107, 10.727], [0.86, 6.622, 22.338], [0.851, 2.62, 20.769], [0.859, 5.145, 20.954], [4.357, 1.368, 22.35], [2.502, 9.038, 19.094], [0.739, 8.128, 18.531], [2.609, 5.471, 22.77], [2.448, 0.129, 17.027], [6.02, 3.881, 19.14], [4.289, 9.671, 17.179], [6.107, 4.031, 21.244], [6.109, 0.22, 22.776], [0.856, 1.365, 22.349], [7.855, 10.398, 20.955], [7.757, 10.012, 17.22], [2.601, 3.991, 19.055], [6.282, 4.395, 14.223], [7.064, 7.306, 13.416], [5.908, 3.234, 15.756], [4.331, 2.778, 18.568], [7.858, 6.621, 22.34], [4.354, 7.868, 20.762], [0.857, 10.4, 20.948], [0.198, 6.946, 15.679], [2.606, 2.662, 22.724], [7.853, 2.621, 20.764], [10.297, 8.746, 14.59], [9.595, 10.122, 16.124], [6.11, 7.911, 22.717], [7.857, 1.369, 22.348], [4.358, 10.396, 20.961], [2.607, 4.029, 21.248], [0.287, 0.916, 17.43], [2.696, 1.047, 15.446], [2.7, 1.502, 18.504], [9.527, 5.693, 14.863], [6.107, 9.283, 21.245], [9.606, 9.286, 21.234], [6.04, 10.438, 16.215], [2.518, 5.171, 17.173], [1.19, 3.621, 16.865], [4.358, 6.616, 22.345], [2.601, 7.914, 22.715], [9.6, 2.665, 22.726], [7.853, 7.871, 20.755], [0.845, 2.602, 18.482], [7.652, 6.336, 18.242], [9.608, 5.476, 22.768], [4.357, 5.145, 20.954], [9.667, 3.77, 19.06], [9.608, 7.916, 22.705], [4.295, 8.238, 18.613], [4.354, 2.617, 20.765], [2.606, 9.282, 21.24], [9.423, 7.994, 16.976], [7.535, 3.681, 16.714], [9.63, 9.105, 19.194], [6.129, 8.891, 19.082], [7.952, 8.258, 18.477], [9.609, 0.221, 22.766], [6.108, 5.469, 22.768], [3.823, 6.577, 17.833], [5.426, 1.634, 17.333], [7.836, 4.42, 18.468], [2.603, 0.219, 22.769], [1.17, 9.034, 16.755], [7.857, 5.148, 20.952], [0.86, 7.87, 20.751], [6.104, 2.662, 22.719], [9.606, 4.033, 21.249], [6.3, 1.467, 14.883], [4.206, 3.925, 16.781], [7.934, 1.157, 13.249], [1.128, 2.639, 14.372], [7.738, 9.734, 14.71], [0.84, 6.345, 17.737], [8.055, 5.341, 13.409], [2.017, 6.057, 15.424], [9.088, 3.106, 12.543], [9.606, 1.027, 14.773], [3.964, 6.568, 13.553]]}, "structure_after_r2SCAN": {"cell_angstrom": [10.5, 10.5, 28.0], "elements": "O Si O O O Si Si Si Si O O Si O O Si O O Si O O O Si O O O O O Si Si Si O O O O O Si O Si O Si O O O Si Si O O O Si Si O O Si O Si O O O O O O Si O O Si O O O O O O Si Hf O O Hf O Hf O Hf O O Hf O Hf O O O O O Hf Hf Hf O O Hf O O O Hf O Hf O Hf O O O O Hf Hf Hf Hf O Hf O O O Hf O O O O O Hf O Hf O O O O Hf O O O O Hf O O O O O Hf O O Y Ba O O Y O O O Ba", "tags": "000101101000011110101101111000110100010111000001100111101000011001010111222211211122221111112221221122221111221112222112212122111112211121222211111111111", "positions_angstrom": [[9.705, 2.914, 5.306], [5.353, 4.503, 6.717], [2.316, 9.972, 5.83], [6.117, 3.893, 10.67], [0.91, 6.389, 7.646], [0.074, 6.68, 11.058], [5.111, 0.148, 11.741], [0.956, 6.766, 6.047], [10.368, 9.048, 12.909], [6.154, 0.969, 7.912], [7.594, 1.298, 5.744], [10.492, 2.656, 8.456], [0.578, 3.699, 7.361], [7.657, 9.008, 9.895], [4.936, 2.781, 10.874], [1.271, 7.08, 10.047], [2.112, 10.044, 10.205], [9.18, 1.547, 6.082], [5.212, 10.152, 10.191], [6.654, 5.392, 6.337], [1.102, 3.203, 11.495], [2.496, 9.657, 11.749], [1.204, 1.643, 8.834], [1.127, 9.996, 12.61], [5.437, 8.85, 14.998], [5.572, 1.727, 11.937], [9.934, 5.233, 11.533], [7.882, 5.614, 7.343], [3.874, 9.891, 6.367], [2.011, 6.292, 8.832], [0.133, 7.535, 12.416], [6.611, 6.379, 10.053], [5.508, 2.968, 6.2], [2.064, 5.511, 12.156], [10.183, 0.298, 5.733], [0.75, 9.684, 6.296], [4.953, 0.424, 5.664], [7.825, 7.437, 9.578], [9.308, 1.839, 7.681], [2.288, 4.336, 11.141], [10.017, 10.381, 9.974], [3.682, 3.574, 11.48], [0.666, 5.363, 5.224], [6.073, 1.426, 6.346], [3.725, 6.947, 6.529], [9.153, 5.271, 6.498], [5.13, 4.514, 8.338], [2.245, 4.816, 9.549], [10.023, 3.614, 11.304], [10.303, 4.247, 6.039], [4.221, 5.457, 6.072], [9.769, 3.29, 9.75], [0.943, 0.075, 9.258], [9.013, 9.618, 12.21], [6.337, 4.865, 9.415], [3.804, 10.355, 7.931], [7.836, 0.964, 10.972], [2.442, 7.147, 5.593], [4.506, 8.368, 6.292], [0.769, 9.697, 7.929], [0.193, 8.203, 5.83], [6.632, 8.808, 13.894], [6.143, 9.789, 12.633], [7.91, 7.113, 7.993], [4.909, 0.551, 8.881], [3.152, 8.26, 11.99], [7.689, 4.542, 8.564], [4.453, 1.986, 9.549], [3.37, 6.848, 8.126], [3.584, 0.282, 12.225], [9.231, 7.129, 10.26], [8.589, 10.129, 10.652], [0.713, 6.853, 22.123], [0.704, 2.851, 20.555], [0.712, 5.376, 20.739], [4.21, 1.599, 22.136], [2.364, 9.238, 18.887], [0.593, 8.325, 18.342], [2.462, 5.703, 22.555], [2.315, 0.362, 16.865], [5.864, 4.098, 18.933], [4.123, 9.861, 16.981], [5.96, 4.262, 21.029], [5.962, 0.451, 22.562], [0.709, 1.596, 22.135], [7.708, 10.63, 20.741], [7.664, 10.186, 17.096], [2.486, 4.23, 18.859], [6.143, 4.452, 14.02], [7.022, 7.348, 13.374], [5.766, 3.321, 15.573], [4.194, 2.973, 18.375], [7.711, 6.852, 22.126], [4.207, 8.1, 20.548], [0.71, 10.631, 20.734], [0.06, 7.012, 15.534], [2.459, 2.893, 22.51], [7.706, 2.853, 20.55], [10.187, 8.804, 14.497], [9.506, 10.242, 15.998], [5.963, 8.142, 22.503], [7.71, 1.601, 22.134], [4.212, 10.627, 20.747], [2.46, 4.261, 21.034], [0.147, 1.168, 17.255], [2.606, 1.304, 15.309], [2.553, 1.727, 18.343], [9.42, 5.702, 14.764], [5.96, 9.514, 21.031], [9.46, 9.517, 21.02], [5.934, 10.563, 16.119], [2.432, 5.364, 16.998], [1.064, 3.852, 16.695], [4.211, 6.847, 22.13], [2.454, 8.145, 22.501], [9.453, 2.897, 22.512], [7.706, 8.102, 20.541], [0.695, 2.822, 18.297], [7.481, 6.51, 18.04], [9.462, 5.708, 22.553], [4.21, 5.376, 20.74], [9.521, 4.002, 18.852], [9.461, 8.148, 22.491], [4.152, 8.433, 18.408], [4.207, 2.849, 20.55], [2.459, 9.513, 21.026], [9.321, 8.098, 16.851], [7.384, 3.826, 16.514], [9.489, 9.323, 18.988], [5.98, 9.111, 18.861], [7.811, 8.427, 18.307], [9.462, 0.453, 22.551], [5.961, 5.701, 22.554], [3.76, 6.768, 17.606], [5.298, 1.784, 17.193], [7.679, 4.598, 18.257], [2.456, 0.451, 22.554], [0.992, 9.306, 16.608], [7.71, 5.38, 20.738], [0.713, 8.102, 20.537], [5.958, 2.894, 22.505], [9.459, 4.264, 21.034], [6.231, 1.539, 14.765], [4.08, 4.082, 16.569], [7.867, 1.19, 13.144], [0.934, 2.846, 14.31], [7.7, 9.801, 14.625], [0.772, 6.536, 17.565], [7.952, 5.374, 13.292], [1.909, 6.224, 15.248], [9.028, 3.14, 12.484], [9.563, 1.088, 14.599], [3.94, 6.584, 13.503]]}, "run_times": ["melt and quench of 2 cells with the learned potential PET-MAD, 64 runs (153 atoms): 1,870 to 5,090 s each on 4 vCPUs (AMD EPYC, Intel Xeon).", "r²SCAN relaxation, 128 runs (153 atoms): 103 to 1,250 s each on 16 vCPUs (AMD EPYC, Intel Xeon).", "HSE06 single point, 4 runs (153 atoms): 381 to 768 s each on 16 vCPUs (AMD EPYC, Intel Xeon)."]}